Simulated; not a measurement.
{"formula": "Ta3VO8", "space_group": "Cm", "property": "relaxed structure and formation energy", "method": {"name": "r²SCAN", "program": "dft", "known_error": "On oxides and halides in our tests, it missed measured formation enthalpies by 0.07 eV per atom and volumes by 1% on average. Its competing phases and elements may have used one too. Put on one zero, their energies agreed within 0.13 meV per atom in nine of ten, but about one magnetic run in fifty ended in another state."}, "notes": ["A learned potential took the relaxation's first steps, and DFT finished it. No distortion of lower symmetry was looked for, except any that an order of spins or orbitals brings, so the crystal may be unstable against one.", "The values with spin–orbit coupling rest on a further run, with no atom moved and the spins started along c. All the others leave it out.", "The hull is built from a list of measured and predicted phases of these elements, in the same method. Most of those were relaxed by a learned potential and then loosely by DFT, which in a few left the potential's cell as it was.", "In our tests the cohesive energies of 22 transition metals missed by 0.4 eV per atom on average, and a compound carries its elements' errors in proportion.", "The states at the Fermi level are averaged over about 0.1 eV.", "A label such as Ta1 counts that element's sites, in the structure's order.", "The formation energy is relative to bcc Ta, bcc V and O₂ molecules.", "Our list of phases has no other structure of this formula, so none was compared.", "Without a U, r²SCAN can turn an insulating oxide or halide with moments into a metal.", "r²SCAN can give a metal moments that are too large, or that the real one lacks, and can choose the wrong order."], "structure": {"cell": {"a": 12.297, "b": 4.014, "c": 6.646, "beta": 106.86}, "sites": [["Ta", "2a", 0, 0, 0], ["Ta", "2a", 0.1093, 0, 0.5957], ["Ta", "2a", 0.3206, 0, 0.0241], ["V", "2a", 0.4201, 0, 0.611], ["O", "2a", 0.0669, 0, 0.2932], ["O", "2a", 0.1514, 0, 0.9377], ["O", "2a", 0.2681, 0, 0.675], ["O", "2a", 0.3587, 0, 0.3055], ["O", "2a", 0.484, 0, 0.9621], ["O", "2a", 0.5902, 0, 0.6019], ["O", "2a", 0.8284, 0, 0.9875], ["O", "2a", 0.9554, 0, 0.6656]], "relaxed_in": "r²SCAN", "before_relaxation": {"source": "a calculated one from the Alexandria database", "space_group": "Cm", "cell": {"a": 12.53, "b": 4.039, "c": 6.785, "beta": 106.62}, "sites": [["Ta", "2a", 0, 0, 0], ["Ta", "2a", 0.1039, 0, 0.5895], ["Ta", "2a", 0.3148, 0, 0.0164], ["V", "2a", 0.4125, 0, 0.6021], ["O", "2a", 0.0626, 0, 0.2897], ["O", "2a", 0.1486, 0, 0.9394], ["O", "2a", 0.2604, 0, 0.6729], ["O", "2a", 0.3496, 0, 0.2926], ["O", "2a", 0.478, 0, 0.9598], ["O", "2a", 0.5843, 0, 0.5917], ["O", "2a", 0.8287, 0, 0.9803], ["O", "2a", 0.9564, 0, 0.6711]]}}, "values": {"formation_energy_eV_per_atom": -2.861, "energy_above_hull_meV_per_atom": 92, "cohesive_energy_eV_per_atom": 7.13, "band_gap_eV": 0.0, "states_at_fermi_level_per_eV_per_atom": 0.07, "unenhanced_sommerfeld_coefficient_mJ_per_K2_per_mol_of_atoms": 0.17, "density_g_per_cm3": 7.64, "volume_Å3_per_atom": 13.08, "magnetic_order": "antiferromagnetic", "kind_of_order_is_decided_in_this_method": true, "net_moment_μB_per_formula_unit": 0.0, "formation_energy_with_spin_orbit_eV_per_atom": -2.857, "band_gap_with_spin_orbit_eV": 0.0, "states_at_fermi_level_with_spin_orbit_per_eV_per_atom": 0.08, "dimensions_of_bonding": 3, "is_polar": true, "nearest_neighbours_Å": {"Ta–O": 1.79, "V–O": 1.95}, "neighbours": {"Ta1, Ta2 and Ta3": "6 O at 1.79 to 2.22 Å [TaO₆ octahedron, uneven bonds, angles 74 to 104°]", "V": "6 O at 1.95 to 2.24 Å [VO₆ octahedron, uneven bonds, angles 80 to 100°]", "O1": "2 Ta at 1.88 and 1.92 Å (170° apart)", "O2 and O7": "3 Ta at 1.99 to 2.18 Å", "O3": "2 Ta at 1.87 and 2.22 Å and 1 V at 2.03 Å", "O4": "1 Ta at 1.79 Å and 1 V at 1.95 Å (Ta–O–V 173°)", "O5": "3 Ta (2 at 2.03 and 1 at 2.16 Å) and 1 V at 2.24 Å", "O6": "2 Ta at 2.02 Å and 1 V at 2.11 Å", "O8": "2 V at 2.06 Å and 2 Ta at 2.08 and 2.13 Å"}, "shortest_distances_of_other_pairs_Å": {"Ta–Ta": 3.02, "Ta–V": 3.1}, "lowest_mixture_of_other_formulas": [{"formula": "Ta2VO6", "space_group": "P4_2/mnm", "share_of_atoms": 0.75, "formation_energy_eV_per_atom": -2.973, "structure_is_from": "the Materials Project"}, {"formula": "Ta2O5", "space_group": "C2/c", "share_of_atoms": 0.175, "formation_energy_eV_per_atom": -3.09, "structure_is_by_analogy": true}, {"formula": "Ta4O5", "space_group": "P4_2/nmc", "share_of_atoms": 0.075, "formation_energy_eV_per_atom": -2.428, "structure_is_by_analogy": true}], "energy_above_that_mixture_meV_per_atom": 92}, "run_times": {"relaxation_and_ground_state": ["The learned potential PET-OMat, first guess at the structure, which DFT may not use (12 atoms): 10 s on 4 vCPUs (AMD EPYC).", "r²SCAN single point, 3 runs (12 atoms): from 11 s (72 k-points, spin-polarised) to 1.8 min (600 k-points, spin-polarised) on 4 vCPUs, summing to 2.2 min.", "r²SCAN single point, 12 runs (spin-polarised): from 9 s (12 atoms, 200 k-points, light settings) to 1.9 min (24 atoms, 320 k-points) on 16 vCPUs (AMD EPYC), summing to 5.3 min.", "r²SCAN relaxation, 2 runs (spin-polarised): 66 s (12 atoms, 240 k-points, 9 steps) and 2.0 min (24 atoms, 140 k-points, 7 steps) on 16 vCPUs.", "r²SCAN single point with band energies (24 atoms, 320 k-points, bands at 384 k-points, spin-polarised): 2.8 min on 16 vCPUs (AMD EPYC).", "r²SCAN single point with density of states (24 atoms, 75 k-points, 600-point k-mesh for the density of states, spin-polarised): 76 s on 16 vCPUs (AMD EPYC).", "r²SCAN+SOC single point with density of states (24 atoms, 75 k-points, 600-point k-mesh for the density of states): 15 min on 16 vCPUs (AMD EPYC).", "Together these used 7.4 vCPU-hours."]}}